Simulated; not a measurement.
{"formula": "Y2ScGaN", "space_group": "P4/mmm", "property": "plasma frequency and Fermi velocity", "method": {"name": "r²SCAN", "program": "The DFT code and BoltzTraP2 26.3.1", "known_error": "In our tests on 28 metals, its plasma frequencies missed the measured ones by 13% in the median and were mostly too high, most of all in the magnets Fe and FeSn, at 1.7 and 2.6 times the measured."}, "notes": ["BoltzTraP2 interpolated the bands from 200 irreducible k-points. The sums over the Fermi surface are at 300 K, without spin–orbit coupling. The plasma frequency is Drude's, unscreened. All electrons are taken to have one mean free path λ, which isn't calculated. Correlations that make electrons heavier are left out."], "values": {"plasma_frequency_eV": 3.12, "rms_fermi_velocity_1e5_m_per_s": 4.1, "resistivity_times_mean_free_path_1e-16_ohm_m2": 20.9, "lowest_plasma_frequency_eV": 3.07, "highest_plasma_frequency_eV": 3.14, "resistivity_times_mean_free_path_along_best_axis_1e-16_ohm_m2": 20.8, "resistivity_times_mean_free_path_along_worst_axis_1e-16_ohm_m2": 21.2}, "structure": {"cell": {"a": 4.733, "c": 4.409}, "sites": [["Y", "2e", 0, 0.5, 0.5], ["Sc", "1a", 0, 0, 0], ["Ga", "1c", 0.5, 0.5, 0], ["N", "1b", 0, 0, 0.5]], "relaxed_in": "r²SCAN", "starting_structure": "a calculated one from the Alexandria database"}, "ground_state": {"method": "r²SCAN", "program": "dft", "energy_above_hull_meV_per_atom": 38, "magnetic_order": "none"}, "notes_on_the_results": {"notes": ["The plasma frequency is 3.14 eV in the ab plane and 3.07 along c, with a root mean square of 3.12. On their own k-mesh, these sums have 0.44 states per eV and atom at the Fermi level.", "The resistivity times λ is 20.8 × 10⁻¹⁶ Ω m² in the ab plane and 21.2 along c, with a harmonic mean of 20.9."]}, "run_times": {"this_property": ["r²SCAN single point with band energies, 3 runs (5 atoms, 432 k-points): from 9 s (bands at 80 k-points) to 15 s (bands at 320 k-points) on 4 vCPUs (AMD EPYC), summing to 37 s.", "BoltzTraP2, band interpolation and Boltzmann transport, 2 runs (5 atoms, 2 bands): 2 s (80 irreducible k-points) and 2 s (200 irreducible k-points) on 4 vCPUs (AMD EPYC).", "Together these used 2.7 vCPU-minutes."]}}